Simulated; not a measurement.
{"formula": "Cs3CePu2Se6", "space_group": "C2/m", "property": "refractive index and optical absorption", "method": {"name": "r²SCAN+rVV10 by independent particles, moved to HSE06's gap, without excitons, local fields, phonons or spin–orbit coupling", "program": "dft", "known_error": "We have no test on magnets, and in our tests on 54 other crystals with direct gaps over 1.2 eV, it missed the refractive index measured below the gap by 3% on average."}, "notes": ["Spin–orbit coupling, which is left out, splits a partly filled f shell, and may change the gap and this spectrum markedly.", "The onsets share the error of HSE06's gap. We have no test on such magnets, and in our tests on four magnetic dioxides of actinides HSE06 missed the measured gap by 0.3 eV on average.", "Coordinates of k are in the reciprocal axes of the conventional cell.", "The remaining notes are on the crystal's structure and ground state.", "r²SCAN leaves the 4f electron of trivalent Ce at the Fermi level, which can make an insulator a metal. A partly filled 4f shell has several states in r²SCAN, and a calculation can end in one that is up to 0.1 eV per atom above the lowest.", "A partly filled 5f shell has several states in r²SCAN, and a calculation can end in one that is up to 0.1 eV per atom above the lowest, with another gap and another ranking of the magnetic orders.", "r²SCAN puts the filled 5f levels of plutonium too high and the empty ones too low, so the real gap may be much wider than r²SCAN's.", "r²SCAN+rVV10 can choose the wrong magnetic order, or give one to a crystal that really has none."], "caution": "Some of these results are doubtful; see the notes after them.", "structure": {"cell": {"a": 7.516, "b": 13.152, "c": 8.664, "beta": 106.95}, "sites": [["Cs", "2a", 0, 0, 0], ["Cs", "4g", 0, 0.3344, 0], ["Ce", "2d", 0, 0.5, 0.5], ["Pu", "4h", 0, 0.167, 0.5], ["Se", "4i", 0.2247, 0, 0.6885], ["Se", "8j", 0.2317, 0.3315, 0.6895]], "relaxed_in": "r²SCAN+rVV10", "starting_structure": "a calculated one from the Alexandria database"}, "values": {"refractive_index_at_long_wavelengths": 2.13, "electronic_permittivity": 4.55, "refractive_index_at_589_nm": 2.22, "refractive_index_at_589_nm_by_polarisation": {"nearly perpendicular to the ab plane": 2.1, "at 5° from a": 2.27, "along b": 2.29}, "birefringence_at_long_wavelengths": 0.137, "birefringence_at_589_nm": 0.186, "abbe_number": null, "onset_of_direct_absorption_at_1_per_μm_eV": 2.52, "onset_above_band_gap_eV": 0.28, "onset_of_direct_absorption_at_10_per_μm_eV": 3.8, "direct_absorption_at_589_nm_per_μm": 0, "efficiency_of_an_ideal_solar_cell_0.5_μm_thick_by_direct_absorption_percent": 5.8}, "ground_state": {"method": "r²SCAN+rVV10", "program": "dft", "energy_above_hull_meV_per_atom": 2, "magnetic_order": "ferromagnetic", "kind_of_order_is_decided_in_this_method": false}, "notes_on_the_results": {"notes": ["Every transition is moved up by 2.19 eV, which makes the least direct gap 2.52 eV, as in HSE06. The band gap in HSE06 is 2.24 eV, and without phonons nothing is absorbed between the two. The spectrum's run in the DFT code moved the transitions up by 1.99 eV, and our own script moved them from there to HSE06's direct gap, keeping their dipoles and finding the change in ε₁ by the Kramers–Kronig relation.", "The transition across r²SCAN+rVV10's least direct gap, at the zone-boundary point k = (0, 0, 0.5), is forbidden or nearly so: its Kane energy 2|p|²/m is under 0.01 eV. The first transition at that point whose mean Kane energy is 1 eV or more lies 2.31 eV higher.", "Some polarisation reaches 1 per μm at 2.52 eV, but from 2.68 to 3.09 eV none does, and only at 3.23 eV do they all. The first polarisation lies along b and the last perpendicular to the ab plane, 90° apart. In between, the strongest absorption falls back to 0.04 per μm, at 2.94 eV.", "Up to 10 eV, the mean ε₂, smoothed by 0.1 eV, has peaks of 0.16 at 2.6 eV, 2.5 at 4.8 eV, 5.2 at 6.8 eV and 7.4 at 9.0 eV.", "The mean index rises by 0.0709 from 656 to 486 nm, for an Abbe number of 17.2, which doesn't count, since the crystal absorbs at or near those wavelengths.", "The mean indices, the absorption, its onsets and the efficiency are from n and k averaged over the three principal polarisations, whose permittivities are the eigenvalues of the complex tensor. The electronic permittivity is the mean of those eigenvalues in the static limit, and so needn't be the mean index squared.", "Sunlight (AM1.5G) offers 10.0 mA/cm² above the band gap of 2.24 eV, of which a film 500 nm thick on a mirror, with no reflection at its front, absorbs 3.3 by direct transitions. With only the radiative loss of a perfect absorber with that gap, a film's efficiency would be 5.8%. That is as uncertain as the absorption near the edge.", "The shift exceeds the gap that it corrects, so the strength of the absorption near the edge is uncertain. Where that absorption is strong, the index is uncertain too, even at long wavelengths. A first run for the spectrum, which isn't listed, settled in another electronic state. It was repeated from the ground state's saved density, and its time includes finding that density again. That density is from an SCF without the optical output, with a smearing of 0.05 eV, starting moments of up to 4.83 μB (the ground state's reach 4.83) and the setting mixing: {negative_modes: turned}. The listed iterations are the optical run's alone. The same happened to the run for the transitions at the least direct gap. In a magnet one shift for all transitions is crude, and those within an ion's own shell, which colour many such crystals, are missing. With Pu, spin–orbit coupling could lower the edge by anything from almost nothing to about 1.2 eV, and no value from this spectrum is corrected for that. If p, d or f levels of Pu form a band edge, spin–orbit coupling mixes them, which can brighten a weak or forbidden transition, though not one that parity forbids, and can shrink the spread between polarisations. r²SCAN+rVV10 misplaces the f levels of Ce and Pu, so the transitions from or to them are unreliable.", "A weaker band lies below the main absorption, and the onset at 1 per μm may be either's.", "The HSE06 gap to which the spectrum is moved is itself unsure. Another state of the electrons lies only 0.6 meV per atom above the one that is taken, and has a gap of about 1.9 eV, so the shift hangs on a very small difference in energy.", "The remaining notes are on the crystal's structure and ground state.", "The ground state's moments on plutonium are the spins alone, without the orbital moments that spin–orbit coupling brings. The real moments on plutonium, and their order, may be quite different, or they may vanish.", "The magnetic order is undecided, since the lowest states are too close to rank with confidence."]}, "run_times": {"this_property": ["HSE06 single point with band energies, 2 runs (12 atoms, 3×3×3 k-mesh, bands at 5 k-points, spin-polarised): 22 to 46 min each on 16 vCPUs (Intel Xeon).", "PBEsol+U single point, 2 runs (12 atoms, 8 k-points, spin-polarised): 28 s to 5.8 min each on 4 vCPUs (Intel Xeon).", "PBEsol+U search for the lowest filling of the orbitals (12 atoms, 8 k-points, spin-polarised, light settings): 7.5 min on 4 vCPUs (Intel Xeon).", "r²SCAN+rVV10 single point with independent-particle optics, 2 runs (12 atoms, 120 k-points, spin-polarised): 14 min (1 k-point for the optics, 53 empty bands) and 1.7 h (107 empty bands, k·p interpolation between the k-points) on 16 vCPUs (Intel Xeon).", "Together these used 50 vCPU-hours.", "Of these, the runs added for an absorption spectrum (methods run: r²SCAN+rVV10) used 31 vCPU-hours.", "A calculation may also rest on runs that weren't added for it."]}}